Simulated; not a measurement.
{"material": "amorphous Hf₈₃Ta₁₇ oxide", "nominal_atomic_percent": {"Hf": 26.9, "O": 67.59, "Ta": 5.51}, "how_its_cells_were_made": "The learned potential PET-MAD-S 1.6 cooled 6 melts of about 101 atoms (starting temperature 4100 to 4500 K) at 91 to 99 K/ps, with its pressure corrected to DFT's, to 45% of their starting temperature, and then to 300 K in a few ps. VASP, in r²SCAN+rVV10 without spin, then relaxed each glass's atoms and volume at 0 K. Springs kept the hot anions from pairing. So fast a quench leaves more disorder than a real glass has, and the composition may really crystallise or unmix.", "cell": "Number 5 of 6. One cell's values scatter about the glass's.", "atoms_in_the_cell": {"Hf": 27, "O": 69, "Ta": 6}, "structure": {"method": "A learned potential's quench, last relaxed in r²SCAN+rVV10 by our DFT code.", "cubic_cell_side_angstrom": 10.761, "positions_angstrom": {"Hf": [[10.07, 4.03, 4.06], [3.26, 6.73, 7.34], [5.57, 1.11, 6.92], [8.93, 2.96, 7.0], [8.28, 10.34, 6.01], [4.78, 10.07, 2.19], [5.35, 6.22, 2.74], [2.2, 5.02, 3.07], [7.65, 4.7, 10.57], [2.51, 8.33, 3.92], [10.49, 9.29, 1.14], [5.34, 8.68, 5.87], [3.79, 4.72, 0.12], [5.5, 6.94, 9.57], [1.01, 4.03, 8.34], [3.76, 3.5, 6.48], [10.33, 0.6, 3.67], [2.67, 7.64, 0.35], [7.66, 9.79, 9.16], [5.62, 1.74, 10.15], [7.64, 7.83, 1.11], [9.09, 2.11, 1.06], [3.36, 1.88, 3.65], [0.22, 8.96, 6.97], [6.89, 2.4, 3.96], [1.27, 1.36, 6.13], [6.48, 5.2, 5.57]], "O": [[10.5, 10.69, 5.73], [10.0, 7.57, 7.91], [4.22, 10.21, 7.33], [3.39, 3.72, 4.46], [3.59, 1.47, 5.72], [5.1, 7.58, 7.71], [4.77, 5.27, 6.63], [8.88, 8.99, 10.71], [8.33, 0.85, 4.3], [5.29, 1.33, 3.25], [9.57, 3.88, 0.22], [0.52, 9.51, 3.1], [5.79, 2.91, 5.76], [7.74, 1.36, 6.98], [1.04, 6.97, 3.17], [5.61, 4.87, 9.93], [7.61, 6.43, 9.33], [7.21, 9.12, 7.33], [6.27, 10.48, 5.48], [2.28, 5.03, 7.18], [2.06, 3.63, 10.09], [0.44, 1.66, 0.11], [7.9, 2.98, 2.43], [0.05, 5.5, 9.39], [1.25, 10.75, 7.75], [10.31, 2.38, 2.79], [9.09, 6.31, 0.68], [1.58, 1.03, 4.18], [5.72, 0.28, 0.7], [4.19, 4.68, 2.07], [4.18, 9.6, 4.11], [2.08, 5.69, 0.93], [0.92, 8.11, 5.34], [6.82, 5.97, 1.29], [2.21, 3.02, 2.16], [7.9, 6.19, 6.58], [6.47, 8.54, 10.26], [0.61, 7.55, 0.51], [10.54, 2.23, 8.22], [9.48, 10.17, 8.03], [0.15, 4.76, 2.27], [2.12, 2.63, 7.37], [8.18, 3.73, 5.26], [6.06, 8.42, 2.27], [9.54, 0.21, 1.8], [10.43, 2.46, 5.53], [6.2, 4.62, 3.72], [3.08, 8.82, 1.88], [3.38, 6.31, 9.38], [9.36, 6.0, 4.16], [8.2, 4.1, 8.53], [2.99, 0.8, 9.76], [3.44, 7.92, 5.75], [4.49, 6.77, 0.72], [8.85, 0.78, 10.03], [4.79, 2.49, 8.16], [3.48, 6.62, 3.51], [0.78, 9.96, 10.2], [9.19, 8.62, 5.36], [3.09, 0.68, 1.82], [4.16, 2.72, 0.33], [10.19, 4.68, 7.06], [6.22, 0.38, 8.79], [3.75, 8.88, 9.9], [1.04, 4.59, 4.63], [1.99, 8.36, 7.96], [7.22, 2.71, 10.75], [5.98, 7.06, 4.77], [9.13, 8.25, 2.47]], "Ta": [[2.95, 10.01, 8.67], [10.16, 7.63, 3.99], [0.01, 5.56, 0.57], [2.34, 1.95, 0.57], [9.02, 5.99, 7.99], [10.56, 0.59, 9.29]]}}, "density": {"method": "The volume that VASP's r²SCAN+rVV10 gave after the learned potential's quench.", "known_error": "It was 4% from the measured density (root mean square) in 45 oxide glasses and dense films.", "g_per_cm3": 9.34}, "thermal_conductivity": {"method": "Calculated by the harmonic theory of Allen and Feldman, in r²SCAN+rVV10 without spin, by our plane-wave PAW DFT code. That relaxed the cell's atoms again at its volume, to 0.003 eV/Å, and found its force constants by perturbation theory, at 500 eV and Γ. They were interpolated to 4×4×4 wavevectors, with the long-ranged forces of the Born charges. A mode's diffusivity sums its couplings to the others by the heat flux, and we gave that sum's delta function a Gaussian's standard deviation of 1.1 meV, which is four spacings of the lower half of the modes. The modes have Bose–Einstein statistics, and the structure is frozen at every temperature. Anharmonicity, the long free paths of sound waves, any electrons' heat and a film's interfaces are left out.", "known_error": "It usually reads low, and it failed its check on films. For about 55 bulk oxide glasses at room temperature, it gave a median 0.8 of the measured value, and 0.65 to 1.1 for eight in ten. About a quarter of those were measured as diffusivities, which we multiplied by our own heat capacities. For 19 oxide and nitride films the median was 0.8 too, but that range was 0.5 to 1.6, and it predicted the changes between one laboratory's films no better than assuming none. In–Zn and In–Ga–Zn oxides read 0.45 to 0.75, and no oxide of Hf or Zr could be checked. Other temperatures are nearly unchecked, and the cold values can be much lower still, as Si₃N₄'s was at 100 K.", "at_300_k_w_per_m_k": 0.813, "along_x_y_and_z_at_300_k_w_per_m_k": [0.824, 0.801, 0.815], "by_temperature_w_per_m_k": {"100 K": 0.397, "150 K": 0.546, "200 K": 0.662, "250 K": 0.749, "300 K": 0.813, "400 K": 0.894, "500 K": 0.939, "600 K": 0.967}}, "dielectric_response": {"method": "Perturbation theory in r²SCAN+rVV10 by our DFT code, on a shifted 2×2×2 mesh, with the ions' part from the harmonic modes at Γ. One soft mode can dominate that part in a cell.", "known_error": "These weren't themselves checked against measurements. In 356 oxide cells both constants were a median 2% above those of a method in VASP, whose static constant erred by about 25% against measured oxides. That one was 1.6 to 1.8 times too high for five of nine films with much La or Zr, and only 0.4 to 0.6 of the four highest measured constants, those of Nb₂O₅, SrTa₂O₆, LaLuO₃ and a bismuth borate.", "electronic_dielectric_constant": 4.49, "static_dielectric_constant": 19.5, "mean_born_charges_e": {"Hf": 5.09, "O": -2.51, "Ta": 5.93}}, "run_times": ["r²SCAN+rVV10 relaxation, perturbation theory with a field and Allen–Feldman sums in our DFT code (102 atoms): 847 s on 16 vCPUs (AMD EPYC)."]}